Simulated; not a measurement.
{"step": "Si–H + H on an anion → bare Si + H₂, in a cell of charge +1", "site": "a dangling bond on Si, backed by three Si", "place": "0.5 Å into the Si from interface 2, the lower (001) face of Si under Al₂O₃", "stack": "Al₂O₃ on Si(001)", "series": ["H that takes the H off one passivated site (at H126, a dangling bond on Si, backed by three Si) in a stack of Al₂O₃ on Si(001), by that H", "the step X–H + H on an anion → bare X + H₂, in a cell of charge +1 (X is the site's own atom), at the dangling bonds in a stack of Al₂O₃ on Si(001)"], "model": "The clean cell has 255 atoms and is 10.9 × 10.9 Å in the plane. It repeats 17 Å of Si and 15 Å of amorphous Al₂O₃, with no vacuum. The cell is a periodic stack of 17 Å of Si(001), at its own r²SCAN lattice in the plane, and 15 Å of amorphous Al₂O₃, of about 3.2 g/cm³. The channel's two faces have 24 Si–O and 4 Si–H bonds, and 2 Si–Si between their own atoms. The film has just enough oxygen to close every shell. The learned potentials NEP89 and PET-MAD melted the film and cooled it over about 110 ps, with restraints that kept the faces' chosen bonds, the layers and a small dipole, and kept it from crystallising. It was chosen from several such quenches for a clean gap and a weak field in the channel, in r²SCAN. r²SCAN made and undid 12 defects in it, to let it settle, and relaxed its atoms and its period. A real interface has many local structures, and this is only one model. The disorder of so small a cell leaves a built-in field of about 0.7 V/nm in the film, in HSE06, which shifts its levels with depth.", "method": "Plane-wave PAW DFT in our DFT code, with waves that fade out about a cutoff of 510 eV and end at 561, the one k-point (¼, ¼, ¼) and 0.01 eV of Gaussian smearing. A model of springs sketched routes for this step, with its possible partners and the sides from which they meet. A learned potential followed those, and proposed 4 routes. The meta-GGA r²SCAN took a single point at each one's top, and relaxed the ends of each, with all atoms free in a fixed lattice. It ran a climbing-image nudged elastic band of five inner images on 3 of them, and the one with about the lowest top is given, with a preference for the named bonds and for low ends. The screened hybrid HSE06 then relaxed that route's ends and band again. The values in the double range-separated hybrid HISS are single points on HSE06's structures. A charge's periodic images are removed by this study's own solution of Komsa and Pasquarello's model for layered dielectrics. A band edge is the bulk's in the same functional, lined up by the potential in its layer. Every functional's start, top and end were solved with a search for lower electronic states. This is one step at one site of one model, and another mechanism can be lower. The energies have no vibrations, tunnelling or temperature.", "known_errors": "Against 10 measured activation energies of H₂'s reaction with dangling bonds and of the H's loss, with zero-point terms, HSE06 was 0.35 eV off on average (16% of their size). That missed our marks, but beat predicting no change between like cases. The others' mean misses were: HISS 0.36 eV (17%), r²SCAN 0.39 eV (18%). At the Si and Ge of a channel, its barriers counted from H₂ in the gas were on average 0.33 eV too low (21%), and its energies to free an H atom 0.48 eV too high (18%). Some of the measured barriers count from H₂ dissolved in the oxide, which could move that first error by 0.1 eV (6%) either way. Those are all in Si, SiGe, SiC or SiO₂, and no other material's, passivant's or step's energy was checked. This stack's HSE06 barrier for holes from Si into amorphous Al₂O₃, as a mean over its interfaces, is 0.44 eV (14%) under the median of 4 laboratories' measurements, which span 0.8 eV. This stack's HSE06 barrier for electrons from the valence edge of Si into amorphous Al₂O₃, as a mean over its interfaces, is 0.74 eV (22%) under the median of 2 laboratories' measurements. In 162 cases drawn at random, a wider search from another seed found a top over 0.1 eV lower in r²SCAN for 11, by up to 1.05 eV (65% of its barrier). In 124 cases, VASP's r²SCAN barrier on the same structures differed by 0.01 eV on average (0.9%). A site alone was relaxed once from the clean stack's structure, with no search for lower forms. ", "conventions": "The reaction energy is the end's less the start's. Each is this route's own local minimum, with the reactants or the products side by side, and their lowest form can lie well under it. Atoms keep their numbers in the clean stack, but for added ones and the site's own H, which follow those, and z runs across the layers. Each near atom is given in one periodic image, so a bond may cross the cell's edge. An IAO charge is an atom's charge in our DFT code's intrinsic atomic orbitals. This thin cell's gap is wider than the bulk's, so it can hold a carrier on atoms that it would leave in a thick layer.", "bonds_in_HSE06": {"broken": ["Si8–H256", "O203–H257"], "formed": ["H256–H257"]}, "barrier_eV": {"HSE06": 1.99, "HISS": 2.16, "r²SCAN": 1.83}, "reverse_barrier_eV": {"HSE06": 0.27, "HISS": 0.34, "r²SCAN": 0.22}, "reaction_energy_eV": {"HSE06": 1.72, "HISS": 1.82, "r²SCAN": 1.61}, "eV over the neutral dangling bond alone, H₂ in the gas and a hole at the valence edge of Si": {"start": {"HSE06": -1.81, "HISS": -2.07, "r²SCAN": -1.45}, "top": {"HSE06": 0.18, "HISS": 0.1, "r²SCAN": 0.38}, "end": {"HSE06": -0.09, "HISS": -0.24, "r²SCAN": 0.16}}, "agreement_of_the_functionals": {"spread_of_the_barrier": "0.33 eV, or 17% of HSE06's barrier", "all_give_the_reaction_energy_one_sign": true}, "paths": {"HSE06": {"distance_along_it_angstrom": [0.0, 0.66, 1.26, 1.99, 2.55, 3.36, 4.24], "uncorrected_energy_eV": [0.0, 0.13, 0.39, 0.82, 2.01, 1.83, 1.77], "lengths_angstrom": {"Si8–H256": [1.5, 1.5, 1.5, 1.54, 1.89, 2.24, 2.24], "O203–H257": [0.99, 0.98, 0.97, 1.0, 1.62, 2.33, 3.0], "H256–H257": [3.19, 2.63, 2.17, 1.49, 0.86, 0.76, 0.76]}}, "r²SCAN": {"distance_along_it_angstrom": [0.0, 0.64, 1.23, 1.93, 2.51, 3.35, 4.2], "uncorrected_energy_eV": [0.0, 0.13, 0.39, 0.8, 1.86, 1.71, 1.67], "lengths_angstrom": {"Si8–H256": [1.5, 1.5, 1.51, 1.55, 1.91, 2.31, 2.5], "O203–H257": [1.0, 0.98, 0.97, 1.0, 1.64, 2.33, 2.87], "H256–H257": [3.18, 2.67, 2.15, 1.49, 0.85, 0.76, 0.75]}}}, "hydrogen's_vibrations_in_r²SCAN": {"moving_atoms_with_all_others_held": ["H256", "H257"], "harmonic_modes_per_cm": {"start": [591, 614, 714, 1123, 2080, 3025], "top": [264, 370, 783, 911, 1062, 2546], "end": [139, 173, 276, 292, 471, 4228]}, "note": "The top's unstable mode needs atoms that are held here, so it isn't among these, and the top's zero-point term keeps a mode too many.", "zero_point_energy_to_add_eV": {"barrier": {"H": -0.137, "D": -0.097}, "reverse_barrier": {"H": 0.022, "D": 0.016}, "reaction_energy": {"H": -0.159, "D": -0.113}}}, "rates": {"about": "Estimates as (kT/h) exp(−barrier/kT), with any zero-point term above, and with no entropy or tunnelling. They are for atoms that already lie as at that end, so the supply of a reactant isn't in them. A barrier under 0.15 eV has none, nor has a path with no top between its ends, or an end that is held or that lies over a dip. The isotope ratio is from the harmonic partition functions of the modes above. An error of 0.1 eV is a factor of 18 at 125 °C, and of 6 at 400 °C.", "forward at 125 °C": {"log10_per_second": {"HSE06": -10.5, "HISS": -12.7, "r²SCAN": -8.5}, "spread_in_decades": 4.2, "rate_over_that_with_D_for_every_moving_H": 2.6}, "forward at 400 °C": {"log10_per_second": {"HSE06": -0.7, "HISS": -2.0, "r²SCAN": 0.5}, "spread_in_decades": 2.5, "rate_over_that_with_D_for_every_moving_H": 1.6}, "reverse at 125 °C": {"log10_per_second": {"HSE06": 9.2, "HISS": 8.3, "r²SCAN": 9.9}, "spread_in_decades": 1.6, "rate_over_that_with_D_for_every_moving_H": 1.4}, "reverse at 400 °C": {"log10_per_second": {"HSE06": 11.0, "HISS": 10.4, "r²SCAN": 11.3}, "spread_in_decades": 0.9, "rate_over_that_with_D_for_every_moving_H": 1.3}}, "electrons_in_HSE06": {"gap of Si, eV": 1.13, "start": {"iao_charges": {"H256": -0.09, "H257": 0.41, "Si8": 0.06, "O203": -0.81}}, "top": {"iao_charges": {"H256": -0.11, "H257": 0.21, "Si8": 0.2, "O203": -0.9}, "localised orbitals over the valence edge of Si": [{"eV": 0.71, "spin": "both", "filling": 0.0, "largest_shares": {"Si8": 0.28, "H256": 0.09, "H257": 0.09, "Si5": 0.05}}]}, "end": {"iao_charges": {"H256": 0.03, "H257": 0.07, "Si8": 0.21, "O203": -0.96}, "localised orbitals over the valence edge of Si": [{"eV": 0.7, "spin": "both", "filling": 0.0, "largest_shares": {"Si8": 0.31, "H256": 0.05}}]}}, "ends_in_HSE06": {"start": [{"atom": "H256", "bonds_angstrom": {"Si8": 1.496}}, {"atom": "H257", "bonds_angstrom": {"O203": 0.992}}, {"atom": "Si8", "bonds_angstrom": {"H256": 1.496, "Si15": 2.344, "Si16": 2.346, "Si5": 2.402}, "bond_angles_degrees": [106.1, 107.5, 108.6, 109.5, 111.8, 113.0]}, {"atom": "O203", "bonds_angstrom": {"H257": 0.992, "Al163": 1.78, "Al150": 1.792}, "bond_angles_degrees": [109.2, 123.6, 127.2]}], "end": [{"atom": "H256", "bonds_angstrom": {"H257": 0.763}}, {"atom": "H257", "bonds_angstrom": {"H256": 0.763}}, {"atom": "Si8", "bonds_angstrom": {"Si15": 2.296, "Si16": 2.309, "Si5": 2.404}, "bond_angles_degrees": [114.2, 115.2, 120.5]}, {"atom": "O203", "bonds_angstrom": {"Al163": 1.669, "Al150": 1.687}, "bond_angles_degrees": [133.9]}]}, "near_atoms_in_HSE06_angstrom": {"start": {"H257": [1.6, -0.99, -0.31], "H256": [-1.37, -0.03, 0.34], "O203": [1.75, -0.22, -0.92], "Si8": [-1.81, 0.35, 1.73], "Al150": [1.03, -0.59, -2.52], "O121": [0.91, -2.53, 0.24], "Al163": [2.67, 1.24, -0.45], "O184": [-0.13, -1.82, -2.31], "O223": [0.39, 1.03, -2.86], "O119": [1.68, 2.57, 0.19], "Si16": [-0.05, 1.28, 2.97], "Al255": [0.28, -3.3, -1.23], "Si3": [1.63, -3.1, 1.6], "O122": [3.84, 0.73, 0.62], "O246": [-2.31, -0.43, -3.14], "Al136": [-1.96, -2.14, -2.68], "O176": [3.06, 2.16, -1.92], "Al151": [1.71, 2.2, -3.17], "Si15": [-2.74, -1.45, 2.91], "Si11": [2.75, -1.48, 2.94], "O215": [-2.51, 2.16, -2.6], "O211": [2.17, -1.19, -3.69], "Si5": [-3.53, 2.01, 1.56], "O123": [-3.89, 2.17, 0.0], "O247": [1.85, -3.49, -2.19], "Si22": [-1.33, 2.61, 4.42], "Si23": [-4.0, -0.14, 4.43]}, "top, those over 0.1 Å from the start": {"H257": [0.0, 0.0, 0.0], "H256": [-0.8, 0.02, 0.33], "O203": [1.41, -0.01, -0.78], "Si8": [-1.73, 0.41, 1.92], "Al150": [0.99, -0.57, -2.37], "O121": [0.7, -2.72, 0.33], "Al163": [2.57, 1.21, -0.45], "O223": [0.34, 1.0, -2.96], "Si16": [0.06, 1.34, 3.04], "O211": [2.14, -1.17, -3.57]}, "end, those over 0.1 Å from the start": {"H257": [-0.97, -0.21, 0.15], "H256": [-1.61, 0.15, -0.04], "O203": [1.82, -0.11, -0.95], "Si8": [-1.93, 0.45, 2.15], "Al150": [1.09, -0.59, -2.39], "O121": [0.68, -2.72, 0.33], "O122": [3.89, 0.89, 0.66], "Si15": [-2.77, -1.53, 2.95], "O123": [-3.79, 2.1, 0.0]}}, "other_routes_in_r²SCAN": ["Its top lies 0.10 eV over the given one's.", "Its top lies 0.17 eV over the given one's."], "run_times": ["r²SCAN relaxation in our DFT code (255 atoms): 63 s on 16 vCPUs (AMD EPYC).", "r²SCAN single point with a search for lower states in our DFT code, 5 runs (254 to 256 atoms): 123 to 261 s each on 16 vCPUs (AMD EPYC, AMD EPYC 9755, Intel Xeon).", "sketches of the reaction's routes from a model of springs: 4 s on 2 vCPUs (Intel Xeon).", "searches for saddles and their ends with a learned potential, and not DFT (256 atoms): 20 s on one shared H100.", "r²SCAN single point in our DFT code, 4 runs (256 atoms): 29 to 51 s each on 16 vCPUs (AMD EPYC, Intel Xeon).", "r²SCAN relaxation of a reaction's end in our DFT code, 9 runs (254 to 256 atoms): 65 to 150 s each on 16 vCPUs (AMD EPYC, Intel Xeon).", "r²SCAN elastic band in our DFT code, 3 runs (256 atoms): 796 to 1,318 s each on 16 vCPUs (AMD EPYC, Intel Xeon).", "HSE06 relaxation in our DFT code (255 atoms): 289 s on 16 vCPUs (AMD EPYC).", "HSE06 single point with a search for lower states in our DFT code (255 atoms): 433 s on 32 vCPUs (AMD EPYC).", "HSE06 relaxation of a reaction's end in our DFT code, 2 runs (256 atoms): 613 to 897 s each on 16 vCPUs (Intel Xeon, Intel Xeon Platinum 8488C).", "HSE06 elastic band in our DFT code (256 atoms): 3,228 s on 32 vCPUs (AMD EPYC).", "HSE06 single point with a search for lower states in our DFT code, 3 runs (256 atoms): 32 s each on one H100.", "HSE06 relaxation of a reaction's end in our DFT code (254 atoms): 18 s on one H200.", "HSE06 single point with a search for lower states in our DFT code (254 atoms): 29 s on one H200.", "HISS single point with a search for lower states in our DFT code, 3 runs (256 atoms): 47 to 48 s each on one H100.", "HISS single point with a search for lower states in our DFT code (255 atoms): 512 s on 32 vCPUs (AMD EPYC).", "HISS single point with a search for lower states in our DFT code (254 atoms): 68 s on one H200.", "r²SCAN displacements of hydrogen in our DFT code, 3 runs (256 atoms): 302 to 624 s each on 16 vCPUs (AMD EPYC, Intel Xeon, Intel Xeon 6975P-C)."]}